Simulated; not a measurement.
{"formula": "SrMnRuP2", "space_group": "I-4m2", "property": "altermagnetism and spin splitting", "method": {"name": "r²SCAN", "program": "dft", "known_error": "Its classing of a given order agreed with a second analysis for all 137 antiferromagnets in our tests, so it is as sure as the calculated order and structure."}, "notes": ["In the calculated order, spins are opposed in half of the Mn–Mn pairs at 3.92 Å and in all at 5.55 Å. The real crystal's pattern can be another.", "The remaining notes are on the crystal's structure and ground state.", "r²SCAN can give a metal moments that are too large, or that the real one lacks, and can choose the wrong order."], "caution": "The crystal's structure or ground state is in some doubt; see the notes after the results.", "values": {"is_altermagnet": false, "largest_spin_moment_within_a_sphere_μB": 2.98}, "structure": {"cell": {"a": 3.921, "c": 11.912}, "sites": [["Sr", "2a", 0, 0, 0], ["Mn", "2c", 0, 0.5, 0.25], ["Ru", "2d", 0, 0.5, 0.75], ["P", "4e", 0, 0, 0.3573]], "relaxed_in": "r²SCAN", "starting_structure": "a calculated one from the Open Quantum Materials Database"}, "ground_state": {"method": "r²SCAN", "program": "dft", "energy_above_hull_meV_per_atom": 100, "magnetic_order": "antiferromagnetic", "kind_of_order_is_decided_in_this_method": false}, "notes_on_the_results": {"notes": ["It isn't an altermagnet, since a translation takes one spin's atoms to the other's, which makes the two spins' bands the same at every k-point. None of the orders that were searched is one.", "The remaining notes are on the crystal's structure and ground state.", "The magnetic order is undecided, since the lowest states are too close to rank with confidence.", "In its magnetic order, a distortion strains the crystal by up to 0.5% and shifts atoms by up to 0.03 Å, which is averaged out in the structure that is given."]}}